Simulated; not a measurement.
{"formula": "SrCaSe2", "space_group": "P4/nmm", "property": "band gap under pressure", "method": {"name": "r²SCAN+rVV10, from cells of slightly less and more volume with the shape and atoms relaxed, at 0 K", "program": "dft", "known_error": "In our tests of r²SCAN on nine mostly stiff crystals without moments, the gap's dE/d ln V was on average 1.0 eV from the measured one and its dE/dP 7 meV per GPa, though a soft crystal's error per GPa can be many times that."}, "notes": ["The remaining notes are on the crystal's structure and ground state.", "The gap in r²SCAN+rVV10 is typically 20 to 30% too narrow, by our tests."], "caution": "The crystal's structure or ground state is in some doubt; see the notes after the results.", "values": {"gap_slope_with_pressure_meV_per_GPa": -46.4, "gap_slope_with_log_volume_eV": 2.3, "least_direct_gap_slope_with_log_volume_eV": 2.3, "hydrostatic_bulk_modulus_GPa": 49.6}, "structure": {"origin_choice": 2, "cell": {"a": 4.31, "c": 12.135}, "sites": [["Sr", "2c", 0.25, 0.25, 0.1284], ["Ca", "2c", 0.25, 0.25, 0.6216], ["Se", "2c", 0.25, 0.25, 0.3809], ["Se", "2c", 0.25, 0.25, 0.8688]], "relaxed_in": "r²SCAN+rVV10", "starting_structure": "a calculated one from the Open Quantum Materials Database"}, "ground_state": {"method": "r²SCAN+rVV10", "program": "dft", "energy_above_hull_meV_per_atom": 20, "band_gap_eV": 2.51, "magnetic_order": "none"}, "notes_on_the_results": {"notes": ["With 2% less and more volume (steps of 0.02 in ln V), and the shape and atoms relaxed, the pressure changes by +1.03 and −0.95 GPa, which is a bulk modulus of 49.6 GPa. Each 1% of volume changes a by 0.33% and c by 0.33%.", "The r²SCAN+rVV10 gap changes by −48 meV when squeezed and by +44 meV when stretched, so dE/d ln V is 2.30 eV and dE/dP is −46.4 meV per GPa.", "The gap stays direct, so the least direct gap has nearly the same slope.", "The remaining notes are on the crystal's structure and ground state.", "Another structure of this formula, one from Alexandria in space group R-3m, lies 10 meV per atom below the crystal."]}, "run_times": {"this_property": ["r²SCAN+rVV10 relaxation in a fixed cell, 5 runs (8 atoms, 243 k-points): from 5 s (1 step) to 10 s (4 steps) on 16 vCPUs, summing to 35 s.", "r²SCAN+rVV10 single point with band energies, 3 runs (8 atoms, bands at 30 k-points): from 7 s to 8 s (both of those: 50 k-points) on 4 vCPUs (AMD EPYC), summing to 22 s.", "Together these used 11 vCPU-minutes."]}}